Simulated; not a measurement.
{"fragment": "NbF5", "formula": "NbF5", "covered_by": "N(CH3)2*, 5 in the cell, or 3.3 a nm²", "face": "NbSi₂(10-12)", "about": "Part of a network of reactions for the thermal atomic layer deposition of NbSi2 on itself. The slab was cut from the crystal at rev-vdW-DF2's lattice (a = 4.810, c = 6.607 Å), and is 7.6 Å thick, with its lowest 52% of atoms held and Si outermost. In rev-vdW-DF2 it had the lowest surface energy, by only 1 to 3%, of 24 endings of 6 low-index faces that aren't polar, each in its smallest cell, at chemical potentials midway between those of the film's equilibria with its two neighbouring solids. In rev-vdW-DF2's tests of this slab with Cl, CO and an adatom, a finer k-mesh than the energies' moved an energy of adsorption by up to 0.006 eV (0.5%), a wider cell (where the site was the same) by 0.01 eV (1.0%), and more held layers by 0.03 eV (2.5%), where the percentages are of those energies' mean size.", "method": "Plane-wave PAW DFT in our DFT code. rev-vdW-DF2 made the structures and vibrations, from starts that learned potentials proposed, and r²SCAN+rVV10, optB88-vdW and RPBE are single points on those structures. optB88-vdW is close kin to rev-vdW-DF2, so their agreement shows little. RPBE has no dispersion, so it binds large fragments too weakly, to the slab and to each other. A star marks what is adsorbed. Energies are electronic, with no zero-point energy unless they say so. PET-MAD ran with D3 dispersion. The slab is Nb27Si60, with its lowest 45 atoms held, in a cell of 1.53 nm² by 27.5 Å, with a dipole correction. Its k-mesh is 2×2 shifted for structures and 3×3 shifted for energies, which are extrapolated from a Gaussian smearing of 0.2 eV. Each energy had a search for lower electronic states. rev-vdW-DF2's also tested for a magnet, and the other methods have spin only where it found one. In a bond or a structure the slab's atoms are marked (s) and the layer's (l), and z is from the slab's highest atom under the layer alone. Atoms count as bonded within 1.22 times the sum of their covalent radii plus 0.1 Å, and hollows of different stacking aren't told apart. Wavenumbers are with the slab held still, so by the reduced mass the stretch of a bond to one of its atoms is too low, by up to about half where that atom is much the lighter. The layer is held still too, so the stretch of a heavy atom's bond to one of its light atoms can be several times too low. The layer's copies are spectators, and whatever the equation names is added to them. Every structure has that same count, which stay whole on the slab but are arranged anew, and its energy is taken against the layer alone, as its own search arranged it, which needn't be the lowest way. What is added can squeeze the spectators into the rest of a small cell, which can cost more than on a wide face at this coverage. Only a metal atom that is added, bare or in a complex, may bond to spectators, and not if one of its ligands is their like. Any other bond to one counts as another species, and so as another step. Whether such a layer would form, or last at a process's temperature, isn't tested here.", "the_layer_alone_in_rev-vdW-DF2": {"copies_by_their_bonds": {"N to 1 Nb and 1 Si": 3, "N to 1 Si": 2}}, "known_errors": ["Against 9 binding energies of H, O and small molecules on Ru, Rh and Ir, derived from measurements, the mean absolute error was 0.33 eV (29% of the mean size) in rev-vdW-DF2, 0.49 (43%) in r²SCAN+rVV10, 0.33 (29%) in optB88-vdW and 0.29 (25%) in RPBE. In rev-vdW-DF2, all of them were too strong. RPBE's error is mostly that of NH₃ and two alkanes, which it binds too weakly or not at all. In rev-vdW-DF2, 7 differences between them of over 0.2 eV (0.61 on average) were 25% off, and 100% had the right sign. So rev-vdW-DF2 missed our pass mark (0.2 eV and 25%, with differences under 50% off and 85% right in sign). Trends between faces are barely tested. No measured case had a halogen, a precursor or a large ligand, or was on Mo or a compound.", "In all 26 whole reactions that were checked against tabulated enthalpies (of metal halides, carbonyls and RuO₄), all four methods put the way from the gaseous precursor to the film too far uphill, by a mean 1.6 to 1.9 eV a molecule (47% to 57% of the mean size). Their spread doesn't show this error, and how it's shared among the steps is unknown.", "That check is of clean faces. Among spectators only two values were checked, water's binding among O on Ru and CO's barrier to burning among O on Rh (with 0.44 of a layer, against the measured 0.5), and the mean absolute error was 0.18 eV (20% of the mean size) in rev-vdW-DF2, 0.33 (37%) in r²SCAN+rVV10, 0.18 (21%) in optB88-vdW and 0.27 (30%) in RPBE. These are too few for a pass.", "A lower arrangement may exist. A fragment that is no step's reactant has seldom had such a start.", "Of 161 random states and tops on covered faces, a search twice as long from another seed found one lower by over 0.1 eV for 29 (18%), by 1.12 eV at most, and only a higher one for 25. It found one for 1 of the 2 that had none.", "In 14 random cases with no spin in the narrower cells, VASP's r²SCAN+rVV10 gave the saddles' heights over their two ends within 0.008 eV of this program's on average (1.0% of their mean size), and 0.04 eV at worst."], "search": "The learned potential PET-MAD relaxed 56 starts, and then 32 changes to the lowest. The starts brought the free molecule down onto the layer or into a hole in it, or took its poses from the clean face, so a lower form may lie behind a barrier. Some were set aside, as one of the slab's atoms left its site (2 starts); it broke up (2 starts). Another learned potential relaxed the lowest again. DFT relaxed 7 of the proposed structures.", "reaction": "NbF5(g) → NbF5*", "its_energy_eV": {"covered": {"rev-vdW-DF2": -0.89, "r²SCAN+rVV10": -1.24, "optB88-vdW": -1.06, "RPBE": 0.86, "range": "2.10 eV, 207% of their mean size (0.35 eV without RPBE)", "signs": "differ, but only by RPBE's"}, "clean": {"rev-vdW-DF2": -0.71, "r²SCAN+rVV10": -1.01, "optB88-vdW": -0.78, "RPBE": 0.67}}, "rise_from_the_clean_face_eV": {"rev-vdW-DF2": -0.18, "r²SCAN+rVV10": -0.23, "optB88-vdW": -0.28, "RPBE": 0.2, "range": "0.48 eV, 216% of their mean size (0.10 eV without RPBE)", "signs": "differ, but only by RPBE's"}, "entrance": "PET-MAD pressed the molecule through the layer onto the slab and lifted it off in several ways, and DFT relaxed only the highest point of the lowest one or two, with the height of its centre held and springs that keep its bonds from stretching far, which can raise it. A point whose layer then moved by over 0.8 Å is passed over, so the easiest way in may be lower. It lay 3.6 Å from the slab, and at -0.38 eV against the free molecule in rev-vdW-DF2. So no clear barrier over the gas was seen, but the potential may hide one further in. The layer moved by up to 0.4 Å in that relaxation, so a point further in may lie higher.", "in_rev-vdW-DF2": {"bonded": "Nb to 2 Nb and 3 Si; F to 1 Si (×3); F to 1 Nb", "bonded_on_the_clean_face": "Nb to 2 Nb and 3 Si; F to 1 Si (×3); F to 1 Nb", "bonds_to_the_slab_Å": {"Nb1–Si(s)": [2.69, 2.99, 3.15], "Nb1–Nb(s)": [2.94, 3.33], "F2–Si(s)": [1.75], "F4–Si(s)": [1.81], "F5–Si(s)": [1.8], "F6–Nb(s)": [2.28]}, "own_bonds_Å": {"Nb1–F2": 2.28, "Nb1–F3": 1.92, "Nb1–F4": 2.21, "Nb1–F5": 2.31, "Nb1–F6": 2.01}, "bader_charge_e": -2.08, "bader_charges_e": {"Nb1": 1.82, "F2": -0.85, "F3": -0.65, "F4": -0.84, "F5": -0.85, "F6": -0.72}, "work_function_eV": {"the_layer_alone": 3.5, "with_it": 3.85}, "to_the_nearest_spectators_Å": ["F6–H(l) 2.10", "F4–H(l) 2.35", "F2–H(l) 2.41"], "structure_Å": "Nb1 0.00 0.00 0.85; F2 2.09 0.91 0.90; F3 -0.05 1.31 2.26; F4 -2.11 0.21 1.46; F5 -0.86 -2.14 1.07; F6 1.47 -1.37 0.89; Nb(s) -1.08 -0.47 -1.84; Nb(s) 1.90 -1.64 -1.34; Si(s) -0.11 2.07 -0.86; Si(s) -0.60 -2.73 -0.61; Si(s) -2.72 0.71 -0.17; Si(s) 2.80 0.98 -0.70; H(l) 1.21 -3.39 1.39; H(l) -3.55 -1.63 1.79; H(l) 2.07 2.64 2.57"}, "doubts": ["Some of these results are doubtful; see the notes after them."], "notes_on_the_results": {"doubts": ["NbF5*, with the layer, moves an atom of the slab by about 0.88 Å, so it doesn't simply lie on the face as that was cut.", "In rev-vdW-DF2 1 of 7 starts of NbF5* didn't stay as they were. The lowest of those became NbF4* + F*, 0.41 eV below the given state, which may be short-lived.", "In NbF5* on the clean face one Nb–F bond is 2.40 Å, against another's 1.89, so that ligand has nearly left."]}, "run_times": ["a search for a fragment's layers with the learned potential PET-MAD (195 atoms): 8,173 s on 16 vCPUs (AMD EPYC).", "anneals by molecular dynamics, and relaxations with a learned potential, and not DFT (132 atoms): 112 s on one shared H100.", "relaxations with a learned potential, and not DFT, 2 runs (132 to 138 atoms): 1 to 2 s each on one shared H100.", "rev-vdW-DF2 relaxation of a slab in our DFT code, 12 runs (132 to 138 atoms): 189 to 1,079 s each on 16 vCPUs (AMD EPYC, Intel Xeon).", "rev-vdW-DF2 single point on a slab in our DFT code, with a search for lower electronic states, 4 runs (132 to 138 atoms): 83 to 413 s each on 16 vCPUs (AMD EPYC, Intel Xeon).", "a search for a fragment's poses with the learned potential PET-MAD (93 atoms): 901 s on 16 vCPUs (AMD EPYC).", "a search for a fragment's poses among spectators with the learned potential PET-MAD (138 atoms): 1,219 s on 16 vCPUs (Intel Xeon).", "r²SCAN+rVV10 single point on a slab in our DFT code, with a search for lower electronic states, 2 runs (132 to 138 atoms): 192 to 201 s each on 16 vCPUs (AMD EPYC).", "optB88-vdW single point on a slab in our DFT code, with a search for lower electronic states, 2 runs (132 to 138 atoms): 94 to 117 s each on 16 vCPUs (Intel Xeon).", "RPBE single point on a slab in our DFT code, with a search for lower electronic states, 2 runs (132 to 138 atoms): 41 to 68 s each on 16 vCPUs (AMD EPYC, Intel Xeon).", "rev-vdW-DF2 force constants of an adsorbate by finite differences in our DFT code (138 atoms): 1,695 s on 16 vCPUs (Intel Xeon).", "rev-vdW-DF2 relaxation with a molecule's height held in our DFT code, with the learned potential PET-MAD choosing the steps, 2 runs (138 atoms): 249 to 447 s each on 16 vCPUs (AMD EPYC).", "rev-vdW-DF2 single point on a slab in our DFT code, with a search for lower electronic states (138 atoms): 320 s on 32 vCPUs (Intel Xeon).", "r²SCAN+rVV10 single point on a slab in our DFT code, with a search for lower electronic states (138 atoms): 391 s on 32 vCPUs (Intel Xeon).", "optB88-vdW single point on a slab in our DFT code, with a search for lower electronic states (138 atoms): 157 s on 32 vCPUs (AMD EPYC).", "RPBE single point on a slab in our DFT code, with a search for lower electronic states (138 atoms): 131 s on 32 vCPUs (AMD EPYC)."]}